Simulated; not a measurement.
{"formula": "K2UOSe3", "space_group": "Immm", "property": "electric field gradients and quadrupole couplings", "method": {"name": "r²SCAN+rVV10", "program": "dft", "known_error": "In our tests on 74 crystals, 83 quadrupole couplings of various elements lay typically 10% from the measured ones, and within 25% four times in five, though small ones can be far off."}, "notes": ["The gradients are for atoms at rest. Vzz is the tensor's principal value of largest size. A coupling is the size of eQVzz/h, for the isotope's tabulated quadrupole moment Q (Stone, IAEA, INDC(NDS)-0833, 2021). A site's number counts its element's sites in the structure's order.", "Spin–orbit coupling is left out, which can move the gradients at and beside U. In our tests it moved some heavy elements' by next to nothing, and Bi's in Bi₂Se₃ by over half.", "The remaining notes are on the crystal's structure and ground state.", "The ground state's two gaps alone don't show whether spin–orbit coupling has inverted the bands.", "With spin–orbit coupling a gap in r²SCAN+rVV10 is usually too narrow, unless the bands are inverted, so it needn't be nearer the real one than the gap without."], "caution": "Some of these results are doubtful; see the notes after them.", "values": {"sites": {"K": {"Vzz_1e21_V_per_m2": 0.74, "asymmetry": 0.64, "Vzz_axis": "along a", "isotope": "39K", "quadrupole_coupling_size_MHz": 1.07, "highest_NQR_line_MHz": 0.573}, "U": {"Vzz_1e21_V_per_m2": null}, "O": {"Vzz_1e21_V_per_m2": 1.78, "asymmetry": 0.98, "isotope": "17O", "quadrupole_coupling_size_MHz": 1.1, "highest_NQR_line_MHz": 0.292}, "Se1": {"Vzz_1e21_V_per_m2": -4.51, "asymmetry": 0.64}, "Se2": {"Vzz_1e21_V_per_m2": -4.65, "asymmetry": 0.27}}}, "structure": {"cell": {"a": 4.149, "b": 5.46, "c": 17.142}, "sites": [["K", "4i", 0, 0, 0.3451], ["U", "2a", 0, 0, 0], ["O", "2b", 0, 0.5, 0.5], ["Se", "2d", 0.5, 0, 0.5], ["Se", "4i", 0, 0, 0.1532]], "relaxed_in": "r²SCAN+rVV10", "starting_structure": "a calculated one from the Alexandria database"}, "ground_state": {"method": "r²SCAN+rVV10", "program": "dft", "energy_above_hull_meV_per_atom": 89, "magnetic_order": "none"}, "notes_on_the_results": {"notes": ["In 10²¹ V/m², Vzz comes out as −36.9 (asymmetry 0.82) at U. That isn't given as a value, since the f shell may be partly filled, and this calculation can't be relied on for which of its orbitals are filled.", "Where the asymmetry is near 1, Vzz's sign and axis say little.", "The remaining notes are on the crystal's structure and ground state.", "At its size, the gap in r²SCAN+rVV10 is typically 20 to 40% too narrow, by our tests, and can be under half the real one."]}, "run_times": {"this_property": ["r²SCAN+rVV10 single point with electric field gradients (7 atoms, 240 k-points): 13 s on 4 vCPUs (AMD EPYC)."]}}